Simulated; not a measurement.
{"material": "amorphous SiO₂/largely crystalline HfO₂ with an oxide layer of Hg, at 10.9×10¹⁴ cations/cm²", "family": "thinner and thicker dipole layers between amorphous silica and largely crystalline hafnia", "design": {"dopant": "Hg", "codopant": null, "share": 50, "cations": 12}, "added_cations_1e14_per_cm2": {"Hg": 10.88}, "method": "Learned potentials made this structure. NEP89 quenched the two films, and PET-MAD relaxed them, and then, with every mass set to 25 u, melted the middle of the stack at 5000 K, held it at 3200 K for 4.5 ps, cooled it to 1400 K in 9 ps and then to 100 K, and relaxed it. r²SCAN at 500 eV (PAW, Γ point, dipole correction) then relaxed it for up to 12 steps, towards 0.12 eV/Å. Atoms tagged 0 stayed where the potentials put them, and those tagged 2 moved as one body. The undoped stacks' and crystalline oxides' values were calculated beforehand in the DFT code, with the same PAW files. A threshold shift is the vacuum step of a blank, which is the same stack with a layer of HfO₂, less this stack's. The blank's layer has as many cations as this one. What HSE06 adds to the blank is taken from a blank with eight. No cell was tested for whether bonds still join the silica to the hafnia.", "check_against_measurements": "At this dose the method failed its check. With La, Al and Y, mean shifts from the blank were 0.37 V off, where predicting no shift gives 0.29, though the three came out in the measured order. From the stack with no layer, which wasn't the check's zero, they were 0.20 V off. The measured values were interpolated or scaled from other doses, and the other elements and quantities are unchecked at this one. No measured shift was compared for Hg.", "limits": "There is no silicon channel, gate metal or fixed charge, and the layer was put at the interface by hand. The potentials have no explicit long-range electrostatics. PET-MAD's energies favour large dipoles more than r²SCAN's do, so it probably exaggerates differences between layers. The slab's free faces can set its gap. The melt's height is fixed by an assumed volume for each oxide, which the added thickness mostly repeats.", "note": "This is one small glass. Its step scatters from glass to glass by 0.6 to 1.2 V, depending on the layer, so only the mean of many is a prediction. A state's shares are as the DFT code divides it among the atoms, and another division would give other shares.", "zero_of_the_shifts": "The blank only adds HfO₂ to HfO₂, which should shift nothing, yet its vacuum step lies 0.41 ± 0.05 V from that of the stack with no layer, for an unknown cause. So the zero of these shifts is unsure by about that much, and those from the blank were mostly more negative than the measured ones.", "r2SCAN": {"vacuum_step_hafnia_less_silica_eV": -0.955, "slab_gap_eV": 1.847, "highest_filled_state_shares": {"O": 0.94, "Si": 0.0, "Hf": 0.04, "Hg": 0.02}, "lowest_empty_state_shares": {"O": 0.53, "Si": 0.01, "Hf": 0.02, "Hg": 0.43}, "threshold_shift_V": -0.849, "largest_force_left_eV_per_angstrom": 0.061, "dopants": {"Hg": {"effective_coordination_number": 2.69, "oxygen_bond_angstrom": 2.112, "share_of_its_oxygens_on_Si": 0.42, "share_of_its_oxygens_on_Hf": 0.5}}, "Si_O_Si_bridges": 42, "oxygens_on_one_Si": 12, "O_O_bonds": 0}, "structure_from_the_learned_potentials": {"cell_angstrom": [10.5, 10.5, 30.0], "elements": "O O Si O O O O O O Si Si O Si Si Si O O O Si O O O Si O O O Si Si O O Si O O O Si O Si O O Si O O O O O Si O Si O Si Si O O Si Si Si O O O O O Si O O O O Si Si O O O O Hf Hf O Hf O O Hf O Hf O O Hf Hf O Hf O Hf O O O O O O Hf O O O O O Hf O Hf O O Hf Hf O O Hf O O O O O O O O O Hf O O O O Hf O O Hf Hf Hf O O Hf O Hf Hf O O O O O Hf O Hg O Hg O Hg O Hg Hg Hg O O O O Hg Hg O O O O O Hg Hg Hg Hg", "tags": "100001000111110101000100000111101001000111011101100111001001000100101010111212121111222121222211111122111121212122212122121122121111222222221122111111111111111111111111", "positions_angstrom": [[5.229, 4.506, 10.049], [2.27, 1.735, 8.302], [4.449, 5.534, 6.105], [8.019, 7.15, 5.112], [8.524, 3.012, 6.337], [9.246, 3.597, 12.997], [5.318, 6.712, 5.364], [0.569, 9.319, 8.552], [6.514, 10.289, 7.602], [2.989, 0.795, 9.444], [7.58, 6.925, 12.637], [5.766, 8.594, 9.603], [1.284, 2.188, 11.547], [10.428, 6.445, 11.858], [6.81, 8.898, 8.42], [10.427, 5.247, 10.722], [5.598, 1.404, 5.739], [8.324, 9.053, 9.046], [6.651, 0.181, 6.004], [6.735, 7.722, 7.31], [9.37, 0.597, 7.756], [6.435, 0.352, 12.05], [8.494, 4.187, 7.449], [1.124, 5.967, 8.228], [9.398, 8.479, 6.803], [2.342, 7.92, 7.081], [1.857, 1.486, 6.714], [9.742, 3.894, 10.075], [4.497, 1.001, 10.106], [0.252, 5.898, 13.38], [7.862, 3.942, 12.246], [7.057, 4.287, 8.15], [4.156, 1.452, 12.658], [2.818, 5.676, 6.011], [5.484, 4.293, 8.494], [6.438, 1.25, 17.348], [4.62, 2.615, 6.237], [8.17, 0.663, 5.568], [8.886, 5.684, 7.033], [5.088, 8.061, 10.982], [0.642, 1.695, 12.963], [7.336, 3.272, 15.96], [1.88, 10.378, 6.483], [4.46, 9.072, 15.455], [7.222, 5.341, 12.678], [9.792, 2.24, 13.715], [4.791, 5.529, 7.7], [6.254, 2.069, 15.978], [8.219, 3.85, 10.676], [1.972, 9.331, 7.716], [1.638, 6.504, 6.761], [3.08, 8.208, 21.049], [8.946, 7.13, 11.808], [7.065, 1.289, 13.22], [9.27, 1.555, 6.433], [6.573, 7.714, 5.69], [1.048, 7.562, 11.471], [0.367, 1.914, 6.156], [4.869, 4.063, 5.505], [7.829, 7.488, 14.147], [4.868, 2.918, 7.839], [9.285, 6.987, 6.151], [3.149, 9.836, 8.708], [0.103, 2.626, 10.562], [9.59, 3.572, 8.477], [6.321, 9.27, 5.218], [4.844, 0.4, 11.625], [9.541, 9.507, 8.059], [2.049, 0.966, 10.781], [3.066, 2.214, 5.917], [6.775, 2.822, 12.712], [0.346, 6.641, 5.759], [4.85, 4.042, 20.764], [10.322, 6.552, 18.78], [6.674, 8.319, 20.827], [3.073, 0.522, 23.351], [6.496, 0.317, 21.198], [8.322, 9.614, 22.872], [3.022, 1.45, 19.619], [6.571, 7.209, 24.885], [10.083, 1.489, 19.544], [1.757, 9.917, 14.642], [2.254, 4.484, 15.847], [6.594, 1.525, 19.434], [10.072, 5.77, 23.362], [3.068, 4.396, 24.836], [8.326, 3.105, 24.458], [9.969, 2.992, 20.895], [4.824, 8.357, 24.456], [8.323, 0.297, 19.335], [1.324, 6.886, 23.07], [4.821, 1.641, 23.065], [4.823, 6.888, 23.067], [3.07, 9.646, 24.819], [4.438, 5.175, 18.991], [8.314, 9.434, 20.814], [1.392, 2.657, 19.269], [1.459, 5.4, 19.192], [2.654, 0.714, 17.288], [10.078, 0.15, 21.276], [10.071, 7.208, 24.885], [3.073, 5.769, 23.362], [3.117, 0.235, 21.214], [1.276, 4.089, 20.767], [4.722, 2.647, 15.745], [8.359, 5.884, 19.24], [6.572, 5.772, 23.359], [3.083, 6.712, 19.648], [10.076, 1.956, 24.878], [4.737, 7.829, 19.084], [8.323, 8.36, 24.457], [6.646, 2.988, 20.85], [8.328, 4.364, 22.879], [1.327, 1.64, 23.06], [1.318, 9.612, 22.872], [10.126, 1.716, 17.552], [6.575, 9.652, 24.828], [3.113, 5.498, 21.25], [4.828, 9.613, 22.873], [10.077, 4.398, 24.836], [1.207, 9.205, 20.724], [3.073, 1.952, 24.885], [6.497, 5.416, 21.23], [1.235, 0.145, 19.39], [4.818, 4.362, 22.879], [4.822, 3.105, 24.46], [8.261, 2.986, 18.914], [6.573, 4.399, 24.83], [9.076, 3.318, 16.981], [4.877, 9.258, 20.808], [8.292, 4.355, 20.692], [3.078, 2.969, 21.057], [8.321, 6.889, 23.068], [10.074, 0.521, 23.352], [6.572, 1.958, 24.881], [1.323, 8.356, 24.456], [6.572, 0.523, 23.353], [3.075, 7.206, 24.888], [10.072, 9.65, 24.827], [8.324, 1.64, 23.065], [1.54, 7.896, 19.08], [4.832, 0.058, 19.235], [1.325, 3.105, 24.458], [1.323, 4.361, 22.877], [2.562, 6.42, 9.6], [6.312, 7.676, 11.985], [4.525, 3.272, 11.46], [10.431, 7.758, 17.01], [3.437, 0.763, 14.769], [4.752, 2.553, 19.225], [4.746, 9.752, 17.34], [6.18, 8.333, 14.853], [1.674, 2.576, 16.667], [8.658, 1.092, 13.418], [6.4, 1.037, 14.68], [10.079, 2.67, 15.215], [2.215, 3.492, 11.913], [2.212, 4.1, 13.887], [10.44, 6.742, 15.223], [4.335, 9.368, 11.679], [9.922, 5.049, 17.325], [10.121, 5.49, 21.139], [4.023, 6.889, 10.904], [9.846, 8.231, 20.22], [4.322, 4.1, 17.218], [6.54, 6.784, 19.042], [1.233, 9.557, 17.017], [1.496, 8.816, 13.006]]}, "structure_after_r2SCAN": {"cell_angstrom": [10.5, 10.5, 30.0], "elements": "O O Si O O O O O O Si Si O Si Si Si O O O Si O O O Si O O O Si Si O O Si O O O Si O Si O O Si O O O O O Si O Si O Si Si O O Si Si Si O O O O O Si O O O O Si Si O O O O Hf Hf O Hf O O Hf O Hf O O Hf Hf O Hf O Hf O O O O O O Hf O O O O O Hf O Hf O O Hf Hf O O Hf O O O O O O O O O Hf O O O O Hf O O Hf Hf Hf O O Hf O Hf Hf O O O O O Hf O Hg O Hg O Hg O Hg Hg Hg O O O O Hg Hg O O O O O Hg Hg Hg Hg", "tags": "100001000111110101000100000111101001000111011101100111001001000100101010111212121111222121222211111122111121212122212122121122121111222222221122111111111111111111111111", "positions_angstrom": [[5.197, 4.473, 10.05], [2.27, 1.735, 8.302], [4.449, 5.534, 6.105], [8.019, 7.15, 5.112], [8.524, 3.012, 6.337], [9.284, 3.4, 13.036], [5.318, 6.712, 5.364], [0.569, 9.319, 8.552], [6.514, 10.289, 7.602], [3.002, 0.785, 9.417], [7.582, 6.775, 12.575], [5.761, 8.565, 9.586], [1.279, 2.082, 11.511], [10.417, 6.305, 11.784], [6.81, 8.898, 8.42], [10.467, 5.106, 10.673], [5.598, 1.404, 5.739], [8.322, 9.055, 9.043], [6.651, 0.181, 6.004], [6.735, 7.722, 7.31], [9.37, 0.597, 7.756], [6.485, 0.263, 11.801], [8.494, 4.187, 7.449], [1.124, 5.967, 8.228], [9.398, 8.479, 6.803], [2.342, 7.92, 7.081], [1.857, 1.486, 6.714], [9.731, 3.778, 10.08], [4.517, 0.966, 10.029], [0.241, 5.753, 13.29], [7.894, 3.775, 12.306], [7.057, 4.287, 8.15], [4.237, 1.379, 12.591], [2.818, 5.676, 6.011], [5.484, 4.293, 8.494], [6.243, 0.546, 17.17], [4.62, 2.615, 6.237], [8.17, 0.663, 5.568], [8.886, 5.684, 7.033], [5.089, 7.994, 10.951], [0.673, 1.519, 12.915], [7.134, 2.706, 15.941], [1.88, 10.378, 6.483], [4.258, 8.627, 15.221], [7.259, 5.183, 12.739], [9.783, 1.968, 13.643], [4.791, 5.529, 7.7], [6.142, 1.437, 15.846], [8.227, 3.728, 10.724], [1.972, 9.331, 7.716], [1.638, 6.504, 6.761], [2.859, 7.394, 20.953], [8.918, 6.942, 11.698], [7.097, 1.053, 13.072], [9.27, 1.555, 6.433], [6.573, 7.714, 5.69], [1.003, 7.443, 11.376], [0.367, 1.914, 6.156], [4.869, 4.063, 5.505], [7.842, 7.413, 14.049], [4.868, 2.918, 7.839], [9.285, 6.987, 6.151], [3.149, 9.836, 8.708], [0.079, 2.488, 10.533], [9.59, 3.572, 8.477], [6.321, 9.27, 5.218], [4.871, 0.333, 11.525], [9.541, 9.507, 8.059], [2.072, 0.883, 10.752], [3.066, 2.214, 5.917], [6.82, 2.644, 12.771], [0.346, 6.641, 5.759], [4.607, 3.229, 20.663], [10.095, 5.812, 18.743], [6.434, 7.517, 20.702], [2.814, -0.31, 23.234], [6.229, -0.486, 21.061], [8.064, 8.782, 22.755], [2.773, 0.67, 19.492], [6.313, 6.377, 24.768], [9.811, 0.723, 19.44], [1.606, 9.728, 14.575], [2.166, 3.926, 15.898], [6.348, 0.734, 19.302], [9.814, 4.938, 23.245], [2.81, 3.564, 24.719], [8.068, 2.273, 24.342], [9.726, 2.199, 20.809], [4.566, 7.525, 24.339], [8.072, -0.482, 19.201], [1.066, 6.054, 22.953], [4.563, 0.808, 22.948], [4.565, 6.056, 22.95], [2.812, 8.814, 24.702], [4.203, 4.387, 18.911], [8.059, 8.648, 20.694], [1.132, 1.893, 19.17], [1.221, 4.631, 19.106], [2.435, 0.137, 17.306], [9.818, -0.638, 21.156], [9.813, 6.376, 24.768], [2.814, 4.937, 23.245], [2.839, -0.597, 21.066], [1.039, 3.303, 20.664], [4.602, 1.996, 15.562], [8.114, 5.105, 19.157], [6.313, 4.94, 23.242], [2.847, 5.929, 19.552], [9.818, 1.123, 24.762], [4.489, 7.044, 18.943], [8.064, 7.528, 24.34], [6.404, 2.168, 20.722], [8.069, 3.532, 22.762], [1.068, 0.808, 22.943], [1.06, 8.779, 22.755], [9.9, 1.011, 17.429], [6.316, 8.82, 24.711], [2.869, 4.682, 21.136], [4.57, 8.78, 22.756], [9.819, 3.566, 24.72], [0.984, 8.434, 20.623], [2.814, 1.12, 24.768], [6.237, 4.602, 21.109], [0.954, -0.633, 19.274], [4.56, 3.53, 22.763], [4.564, 2.273, 24.344], [8.045, 2.227, 18.825], [6.315, 3.566, 24.713], [8.878, 2.685, 16.944], [4.646, 8.448, 20.68], [8.037, 3.562, 20.585], [2.836, 2.155, 20.943], [8.063, 6.056, 22.951], [9.816, -0.312, 23.235], [6.314, 1.126, 24.764], [1.064, 7.523, 24.34], [6.314, -0.309, 23.237], [2.817, 6.374, 24.771], [9.814, 8.818, 24.71], [8.066, 0.807, 22.949], [1.306, 7.127, 19.001], [4.601, -0.744, 19.089], [1.067, 2.272, 24.341], [1.064, 3.528, 22.76], [2.568, 6.377, 9.579], [6.305, 7.504, 11.914], [4.584, 3.178, 11.446], [10.17, 7.228, 16.987], [3.242, 0.477, 14.734], [4.509, 1.767, 19.093], [4.437, 9.067, 17.173], [6.08, 8.078, 14.717], [1.422, 2.033, 16.697], [8.691, 0.841, 13.2], [6.44, 0.559, 14.476], [9.957, 2.221, 15.192], [2.194, 3.381, 11.902], [2.166, 3.749, 13.925], [10.307, 6.426, 15.148], [4.359, 9.305, 11.659], [9.732, 4.407, 17.25], [9.876, 4.704, 21.001], [3.998, 6.849, 10.883], [9.596, 7.455, 20.128], [4.181, 3.365, 17.133], [6.296, 5.987, 18.901], [0.948, 9.022, 16.991], [1.428, 8.654, 12.927]]}, "run_times": ["melt and quench of 2 cells with the learned potential PET-MAD, 64 runs (168 atoms): 2,185 to 7,542 s each on 4 vCPUs (AMD EPYC, Intel Xeon).", "r²SCAN relaxation, 117 runs (168 atoms): 182 to 1,627 s each on 16 vCPUs (AMD EPYC, Intel Xeon).", "HSE06 single point, 3 runs (168 atoms): 560 to 1,955 s each on 16 vCPUs (AMD EPYC, Intel Xeon)."]}